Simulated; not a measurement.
{"series": "H2* + Cl* → HCl* + H* on δ-Ni₂Si(100)", "what_changes": "the layer that covers the face", "about": "These values are gathered from the members' own records, and the series may have further members that aren't given here. A pair of members is compared in the methods that have both. The methods disagree on it if two put it in opposite orders, each by more than any stated margin, and it's otherwise too close to tell if one is within that margin. Signs are counted likewise. A percentage is null where the mean size is within the margin. Agreement between methods doesn't show that they're right.", "quantities": [{"quantity": "the top above the reactants, in eV", "methods_and_checks": ["Plane-wave PAW DFT. rev-vdW-DF2 made the structures and vibrations, from starts that learned potentials proposed, and r²SCAN+rVV10, optB88-vdW and RPBE are single points on those structures. optB88-vdW is close kin to rev-vdW-DF2, so their agreement shows little. RPBE has no dispersion, so it binds large fragments too weakly, to the slab and to each other. A star marks what is adsorbed. Energies are electronic, with no zero-point energy unless they say so. PET-MAD ran with D3 dispersion. A covered cell keeps its whole layer, and no barrier to getting through that is counted. Against 15 barriers of small molecules on Ru, Rh, Ir and NiAl, derived from measurements (three are those of functionals that match molecular beams, one of them RPBE), the mean absolute error was 0.41 eV (46% of the mean size) in rev-vdW-DF2, 0.50 (55%) in r²SCAN+rVV10, 0.35 (39%) in optB88-vdW and 0.16 (18%) in RPBE. On average rev-vdW-DF2 put the 7 from the gas 0.56 eV (77%) too low, the 5 splittings on the surface 0.29 eV (31%) too low and the 3 recombinations 0.28 eV (22%) too high. In rev-vdW-DF2, 29 differences between them of over 0.2 eV (0.87 on average) were 58% off, and 86% had the right sign. So rev-vdW-DF2 missed our pass mark (0.2 eV and 25%, with differences under 50% off and 85% right in sign). RPBE met it. Trends between faces are barely tested. No measured case had a halogen, a precursor or a large ligand, or was on Mo or a silicide. That check is of clean faces. Among spectators only two values were checked, water's binding among O on Ru and CO's barrier to burning among O on Rh (with 0.44 of a layer, against the measured 0.5), and the mean absolute error was 0.18 eV (20% of the mean size) in rev-vdW-DF2, 0.33 (37%) in r²SCAN+rVV10, 0.18 (21%) in optB88-vdW and 0.27 (30%) in RPBE. These are too few for a pass."], "members": [{"member": "none", "note": "On the lowest proposed path DFT couldn't converge this step's saddle, so the barrier is only an estimate, which may be too high or too low.", "rev-vdW-DF2": 1.12, "r²SCAN+rVV10": 1.24, "optB88-vdW": 1.16, "RPBE": 1.06}, {"member": "Cl*, 6 in the cell, or 5.7 a nm²", "note": "Its own record lists doubts.", "rev-vdW-DF2": 1.06, "r²SCAN+rVV10": 1.2, "optB88-vdW": 1.1, "RPBE": 1.02}], "agreement": {"margin": 0.05, "all methods but RPBE": {"on_each_member's_sign": {"agree": 2, "disagree": 0}, "on_each_pair's_order": {"agree": 0, "disagree": 0, "too_close_to_tell": 1}}, "all methods": {"on_each_member's_sign": {"agree": 2, "disagree": 0}, "on_each_pair's_order": {"agree": 0, "disagree": 0, "too_close_to_tell": 1}}, "r²SCAN+rVV10 against rev-vdW-DF2": {"on_each_member's_sign": {"agree": 2, "disagree": 0}, "on_each_pair's_order": {"agree": 0, "disagree": 0, "too_close_to_tell": 1}, "mean_difference": 0.13, "mean_absolute_difference_as_percent_of_the_mean_size": 11.9, "mean_absolute_difference_in_changes_between_members_as_percent_of_their_mean_size": 33.3}, "optB88-vdW against rev-vdW-DF2": {"on_each_member's_sign": {"agree": 2, "disagree": 0}, "on_each_pair's_order": {"agree": 1, "disagree": 0}, "mean_difference": 0.04, "mean_absolute_difference_as_percent_of_the_mean_size": 3.7, "mean_absolute_difference_in_changes_between_members_as_percent_of_their_mean_size": 0.0}, "RPBE against rev-vdW-DF2": {"on_each_member's_sign": {"agree": 2, "disagree": 0}, "on_each_pair's_order": {"agree": 0, "disagree": 0, "too_close_to_tell": 1}, "mean_difference": -0.05, "mean_absolute_difference_as_percent_of_the_mean_size": 4.6, "mean_absolute_difference_in_changes_between_members_as_percent_of_their_mean_size": 33.3}}}]}